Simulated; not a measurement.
{"formula": "Ca2CuZn", "space_group": "P4/mmm", "property": "optical response and colour of a metal", "method": {"name": "r²SCAN", "program": "dft", "known_error": "In our tests on 21 metals, its reflectance near 633 nm missed the measured one by 4 percentage points in the median, but by 19 to 28 in copper, TiN and AuAl₂, and in an earlier test by 38 in VN."}, "notes": ["The spectrum is that of independent particles, without local fields or spin–orbit coupling. The free electrons' damping isn't calculated, but taken as 0.1 eV. The transitions between bands are smeared by 0.1 eV, and their lifetimes, which would smooth peaks and dips, are left out.", "A reflectance is a flat surface's at normal incidence, and the colour is that of its mirror reflection in daylight. They and ε are means over polarisations. The film is free-standing and has that mean ε, and the sunlight is AM1.5G. The sphere is far smaller than the wavelength, and a value for a range is a mean over photon energy. The dip is the lowest clear local minimum from 390 to 750 nm, and its place is only rough.", "r²SCAN puts the filled d bands of Cu too high, so any transitions from them begin too low, in a true metal by some tenths of an eV.", "The lowest plasmon is taken as the first energy at which ε₁ rises through zero with an ε₂ under 2, or under 5 if that zero is sharp. The strongest peak of energy loss can lie far higher. Over 8 eV ε₁ often grazes zero, so the plasmon can be many eV wide, and another zero could have counted. Its energy hasn't been tested against measurement."], "caution": "The crystal's structure or ground state is in some doubt; see the notes after the results.", "values": {"unscreened_plasma_energy_of_free_electrons_eV": 6.05, "least_unscreened_plasma_energy_over_polarisations_eV": 6.0, "polarisation_of_plasmon_and_onset": "none, as they are those of the mean ε", "lowest_plasmon_eV": 11.22, "interband_onset_eV": null, "reflectance_percent": {"450 nm": 41, "550 nm": 46, "633 nm": 63, "650 nm": 65}, "permittivity_at_633_nm": {"ε1": -5.8, "ε2": 5.2}, "dip_in_reflectance": {"wavelength_nm": 470, "reflectance_percent": 40}, "interband_ε2": {"0.5 eV": 35, "0.75 eV": 16, "1 eV": 5.9, "1.25 eV": 3.6, "1.5 eV": 4.2, "2 eV": 4.6, "3 eV": 7.4, "5 eV": 3.6}, "plasmonic_quality_−ε1/ε2_at_633_nm": 1.1, "colour_CIELAB": {"L*": 75, "a*": 10, "b*": 8, "C*": 13}, "sunlight_absorbed_by_an_opaque_piece_percent": 29, "daylight_through_a_10_nm_film_percent": 55, "width_of_hyperbolic_range_eV": 0.0, "absorption_of_a_small_sphere_in_water_um2_per_um3": {"400 to 700 nm": 38, "700 to 1350 nm": 5.1}, "mean_interband_ε2_from_800_to_2500_nm": 11}, "structure": {"cell": {"a": 3.584, "c": 7.225}, "sites": [["Ca", "2g", 0, 0, 0.2428], ["Cu", "1c", 0.5, 0.5, 0], ["Zn", "1d", 0.5, 0.5, 0.5]], "relaxed_in": "r²SCAN", "starting_structure": "a calculated one from the Alexandria database"}, "ground_state": {"method": "r²SCAN", "program": "dft", "energy_above_hull_meV_per_atom": 81, "magnetic_order": "none"}, "notes_on_the_results": {"notes": ["The free electrons' plasma energy is 6.05 eV (6.0 across c and 6.1 along c). With the transitions between bands, the lowest plasmon lies at 11.22 eV, where the mean ε₁ rises through zero and ε₂, with the free electrons' part, is 0.36.", "Up to 8 eV, the mean ε₂ of the transitions between bands has local peaks of 7.6 at 2.9 eV and 5.3 at 4.7 eV. It is already over 1 at 0.3 eV, the lowest energy that is looked at, so no onset is given. A clear window, in which it stays under 1 just above the plasmon, is looked for only where the plasmon lies under 5 eV.", "Between 0.5 and 5 eV, a small sphere of it in water absorbs with its most prominent peak at 3.91 eV, where its cross-section for each volume is 87 μm² per μm³ and ε is −1.9 + 4.0i for the polarisation that absorbs most. By 5 eV that cross-section has risen further, to 132. The sphere's plasmon needs ε₁ near −3.5 and a small ε₂.", "From 4.46 eV to 4.61 eV, ε₁ is negative for one polarisation and positive for another. But to count as hyperbolic it has to be larger in size than ε₂ in both, and no such range is 0.05 eV wide. Within that stretch it comes nearest at 4.52 eV, where ε is −0.61 + 4.5i across c and 0.19 + 4.7i along c.", "The remaining notes are on the crystal's structure and ground state.", "Another structure of this formula, one from OQMD in space group Amm2, lies 76 meV per atom below the crystal."]}, "run_times": {"this_property": ["r²SCAN single point with independent-particle optics (4 atoms, 648 k-points, 324-point k-mesh for the optics, 64 bands, k·p interpolation between the k-points): 38 s on 4 vCPUs (Intel Xeon)."]}}